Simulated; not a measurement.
{"title": "A matched pair for the selective deposition of Mo: Mo(CO)₆, with BuSH as the inhibitor, on W(110) and on Si₃N₄", "precursor": "Mo(CO)₆ [hexacarbonylmolybdenum]", "inhibitor": "BuSH [butanethiol]", "co-reactant": "H₂ [hydrogen]", "series": ["Selective deposition: each precursor, after BuSH [butanethiol], on two surfaces. The first is bare W(110), and the second is amorphous Si₃N₄ with 4.3 NH₂ and 4.3 NH per nm²", "Selective deposition: Mo(CO)₆ [hexacarbonylmolybdenum], after each inhibitor, on two surfaces. The first is bare W(110), and the second is amorphous Si₃N₄ with 4.3 NH₂ and 4.3 NH per nm²"], "method": "Plane-wave PAW DFT, on periodic slabs. Learned potentials quenched any glass and proposed the poses and paths, and r²SCAN+rVV10 refined the lowest, so it gives the structures, bond lengths and charges. The other functionals' energies are single points on those structures, with hybrids only where the slab has a gap. A lower pose or path may exist, and only a few sorts of first reaction were searched. On a layer those were up to three sorts at what is left of the surface, and one attack on the inhibitor.", "known_errors": "Such calculations failed our test of whether they predict a measured selectivity. A kinetic rule, which we fixed beforehand, turned their energies into a call of growth on one surface, on the other, or with no selectivity. It was right for 22 of 50 published cases (44%), where always saying “no selectivity” is right for 25. Of the 25 selective cases it got 6 and had 3 backwards, and it called 9 of the other 25 selective. Where all the functionals agreed it was right for 19 of 38. On 24 further cases it got 11, as does that same guess. This tests the slabs, the energies and that rule together, and says nothing of any one energy's accuracy. The simpler comparisons of rates that are given here weren't tested themselves, and neither they nor the methods' agreement should be read as a forecast of whether or where a film grows. Each surface is one small, ideal patch, which is taken to stay as it is. A rate is that of the most reactive site that was found, however scarce, so a face with few such sites can seem as reactive as one with many. Steps, grain boundaries, dirt, later reactions, the precursor's decomposition in the gas and the growth of nuclei are left out, so a ratio of first steps' rates isn't a film's selectivity. This method's transition states missed our check against measurements: r²SCAN+rVV10 put 18 of 19, mostly of small molecules on silicon and metals, lower against the gas than experiments do, and was off by 0.38 eV on average (76% of their mean size, or 3.7 decades in a rate at 250 °C), and rev-vdW-DF2 by 0.30 eV (59%). A second check judged r²SCAN+rVV10's mean errors by pass marks that we fixed beforehand. Its measurements are mostly of small molecules, and its desorptions mostly of weakly bound ones, near 200 K. The 55 free-energy barriers to desorption from metals were 22% off, mostly too high, which passes, but is no better than guessing one value for all (rev-vdW-DF2 was 30% off, mostly too low, and misses). Without Au and Ag r²SCAN+rVV10's error is 32%, which would miss. The 31 on bare oxides and graphite were 18% off, which passes (rev-vdW-DF2 was 29% off, and misses). The 20 prefactors of desorption were 1.5 decades off, mostly too high, which only just passes, but is no better than guessing one value for all. The 16 free-energy barriers to a first reaction on metals were 26% off, mostly too low, which misses (rev-vdW-DF2 was 26% off, mostly too low, and misses). The 14 free-energy barriers to a layer's decomposition on metals were 51% off, mostly too high, which misses, and is no better than guessing one value for all (rev-vdW-DF2 was 50% off, and misses). The worst was four times too high, in a perfect layer that left its fragments no free site, and 3 more layers gave no value. The 10 chances that a precursor reacts at a collision were 4.2 decades off, too high in 8, which misses, and is no better than guessing one value for all (rev-vdW-DF2 was 4.0 decades off, too high in 8, and misses). About half of those references are our estimates from the dose that saturates a face, whereas the calculation is for its best site. The 12 chances that H₂ or CH₄ reacts at a collision with a metal were 1.6 decades off, too high in 12, which passes (rev-vdW-DF2 was 1.0 decades off, too high in 10, and passes). The 43 full layers' densities were 27% off, which misses. On metals the outcome was right for 42 of 43 molecules that react on heating, and 18 of 27 that leave whole, which misses. Another 5 of its slowest cases hadn't ended. No rate was checked for a precursor of Mo, Ru or Hf, on a native oxide, or for any precursor on a layer. The Si₃N₄ slab isn't in its lowest form. The values here count from the slab as it was prepared, unless they say otherwise.", "definitions": "Energies are electronic ones, in eV, with no zero-point term. A binding energy, a top and a reaction energy count from the surface and the molecule apart, and are negative where they lie lower. A reaction's top is its highest saddle, or what stands in for one, and its products may lie higher still. Its barrier is that top above the whole molecule's bound state, as it's given. No barrier was searched between that state and the gas or a path's start, so the desorption barrier is taken as the binding's size. A reaction's values are those of the site where its path was followed, and its product may lie lower at another. A table of the fastest reaction's rates takes each method's own fastest at each temperature. But on a layer each reaction's way in from the gas was followed too, and gives the top where it's the harder step. A layer's loss counts from the intact layer, with any co-reactant apart. It's that of one of the better-held molecules, so a weaker one may go sooner, and the last ones later. A method that has no value for it is given r²SCAN+rVV10's in the fates. Those and the uptakes are a freshly dosed layer's, before any co-reactant. A star marks what is bound to the surface, and ·H a molecule or ligand that has taken up a hydrogen.", "rates": {"about": "Rates are by transition-state theory, from each named method's energies on r²SCAN+rVV10's structures, with a value for each temperature. The spread is the range of the methods' logarithms. rev-vdW-DF2 and optB88-vdW are close kin, so their agreement shows little. Gases are ideal, with their translation, rigid rotation, symmetry number and spin. Calculated vibrations are r²SCAN+rVV10's harmonic ones, of the whole molecule and of the surface's light atoms that it engages. A small imaginary one counts as real, and any under 50 cm⁻¹ is raised to that. Estimated vibrations come from a rule of ours, which turns a gas's rigid motions into soft vibrations and is fitted to calculated ones, so their prefactors are only typical ones. On 919 calculated states, most of them outside that fit, it misses the free energy's thermal part by 12% on average (about 13-fold in a rate at 280 °C), and by far more with bulky ligands, so it's shifted to match a like calculated state where there is one. For a bulky precursor that is bonded or reacting on an insulator's layer, that shift instead comes from fits of ours to how tightly its structure is held, made on about 4,000 calculated states. With each face left out in turn, they miss those states' thermal part by 5% on average (about threefold in a rate at 250 °C). They're less sure in the most crowded states, and at a top that is no saddle. On a conductor's layer the same fits are used, and are less sure, since they were made on insulators. They're corrected there by half of their mean miss on the clean face, for that precursor or else for others. Every site is taken to cover 0.2 nm², to match the calculated one, to ignore its neighbours and to trap each molecule that strikes it while it's empty. Desorption follows from that by detailed balance. “At once” marks a constant over kT/h, about 10¹³ s⁻¹, where this theory fails and no spread is given. A reaction's rate is how fast an unreacted site is converted for good, if that were its only reaction. A product can fall back until its by-product leaves, or until a further step uses it up, which is assumed to take a second. Only the time that a site spends unreacted is counted, so a rate can exceed that step's. A reaction with no barrier, whose product lies below the bound molecule, is taken straight from the gas, with no wait as that molecule, so its rate is an upper limit. A layer's group that leaves as a molecule counts as lost only once it's in the gas. An H atom that splits off an arriving molecule on a metal is assumed not to return. The rate includes the wait for a molecule, so it can't exceed the collisions, and methods that all reach that limit may still differ on the barrier. Tunnelling, other conformers and a weakly bound molecule's free gliding are left out, so the spread isn't the whole error. These are single steps on an ideal face, and not rates of growth.", "celsius": [150, 250, 350], "pressures_Pa": {"precursor": 10, "inhibitor": 100, "co-reactant": 100}}, "surfaces": {"W(110)": {"is": "bare W(110)", "work_function_eV": {"r²SCAN+rVV10": 4.99}}, "Si₃N₄": {"is": "amorphous Si₃N₄ with 4.3 NH₂ and 4.3 NH per nm²", "note": "This is one patch of 1.2 nm² of one glass, whose sites differ from each other and from other patches'. Its top has tetrahedra that share an edge, which may be unusually reactive.", "slab's_band_edges_from_the_vacuum_eV": {"r²SCAN+rVV10": {"highest_filled": -4.53, "lowest_empty": -0.76}, "HSE06-D3(BJ)": {"highest_filled": -5.15, "lowest_empty": -0.75}}}}, "precursor_on_the_clean_surfaces": {"W(110)": {"cell": "1.13 nm², 64 atoms before the gas, 3×3 k-points and 540 eV", "doubts": ["Some of these results are doubtful; see the notes after them."], "whole_molecule": {"held_by": "8 bonds between its C and the face's W, 4 bonds between its Mo and the face's W and 4 bonds between its O and the face's W", "shortest_distances_Å": {"its C to the face's W": 2.01, "its Mo to the face's W": 2.74, "its O to the face's W": 2.05}, "its_most_stretched_bond": "Mo–C, by 27%", "bader_charge_of_the_bound_molecule_e": -3.26, "binding_energy_eV": {"r²SCAN+rVV10": -5.52, "rev-vdW-DF2": -4.76, "optB88-vdW": -4.43, "spread": "1.09 eV (20%)"}, "vibrations": "calculated", "desorption": {"log10_prefactor_per_second_at_250_C": 19.9, "log10_rate_constant_per_second": {"r²SCAN+rVV10": [-46.4, -33.7, -25.1], "rev-vdW-DF2": [-37.3, -26.3, -18.9], "optB88-vdW": [-33.3, -23.1, -16.2], "spread": [13.1, 10.6, 8.9]}}}, "fastest_reaction_by_r²SCAN+rVV10_at_250_C": {"equation": "Mo(CO)₆ → Mo(CO)₅* + CO*", "doubts": ["Some of these results are doubtful; see the notes after them."], "sort": "scission of its Mo–CO bond", "lengths_at_its_top_Å": {"Mo–C, parting": 2.58}, "bader_charge_of_the_gas's_atoms_at_its_end_e": -3.26, "reaction_energy_eV": {"r²SCAN+rVV10": -6.22, "rev-vdW-DF2": -5.41, "optB88-vdW": -5.06, "spread": "1.16 eV (19%)"}, "vibrations": "calculated and estimated", "notes_on_the_results": {"doubts": ["A constrained structure stands in for its transition state, so its rate is rough.", "Its reaction energy is that of a lower form of the product, to which no way was calculated."]}}, "notes_on_the_results": {"doubts": ["The bound molecule has a bond far longer than in the gas (Mo–C, by 27%), so it's only loosely called whole."]}}, "Si₃N₄": {"whole_molecule": {"held_by": "1 hydrogen bond between its O and the face's H", "shortest_distances_Å": {"its O to the face's H": 2.25}, "bader_charge_of_the_bound_molecule_e": -0.04, "binding_energy_eV": {"r²SCAN+rVV10": -0.55, "rev-vdW-DF2": -0.41, "optB88-vdW": -0.62, "HSE06-D3(BJ)": -0.67, "ωB97M-V": -0.6, "spread": "0.26 eV (47%)"}, "vibrations": "calculated", "desorption": {"log10_prefactor_per_second_at_250_C": 16.8, "log10_rate_constant_per_second": {"r²SCAN+rVV10": [11.6, 12.6, "at once"], "rev-vdW-DF2": ["at once", "at once", "at once"], "optB88-vdW": [10.7, 11.9, 12.7], "HSE06-D3(BJ)": [10.1, 11.4, 12.3], "ωB97M-V": [10.9, 12.1, 12.8]}}}, "fastest_reaction_by_r²SCAN+rVV10_at_250_C": {"equation": "Mo(CO)₆ → Mo(CO)₅* + CO", "sort": "loss of its CO to the gas", "lengths_at_its_top_Å": {"Mo–C, parting": 2.66, "Mo–N, forming": 2.89}, "reaction_energy_with_the_by_product_in_the_gas_eV": {"r²SCAN+rVV10": -0.04, "rev-vdW-DF2": 0.04, "optB88-vdW": -0.15, "HSE06-D3(BJ)": -0.2, "ωB97M-V": -0.19, "spread": "0.24 eV"}, "desorption_barrier_of_the_by_product_eV": {"r²SCAN+rVV10": 0.32, "rev-vdW-DF2": 0.29, "optB88-vdW": 0.37, "HSE06-D3(BJ)": 0.35, "ωB97M-V": 0.32, "spread": "0.08 eV (25%)"}, "vibrations": "calculated", "log10_prefactor_per_second_at_250_C": 12.6}, "other_reactions": [{"equation": "Mo(CO)₆ → MoC₆O₆(NH₂)*, with what it took from the face in brackets", "doubts": ["Some of these results are doubtful; see the notes after them."], "r²SCAN+rVV10": {"reaction_energy_eV": -0.6}, "notes_on_the_results": {"doubts": ["Its reaction energy is that of a lower form of the product, to which no way was calculated."]}}]}}, "inhibitor_on_the_clean_surfaces": {"W(110)": {"cell": "1.13 nm², 64 atoms before the gas, 3×3 k-points and 510 eV", "whole_molecule": {"held_by": "2 bonds between its S and the face's W", "shortest_distances_Å": {"its S to the face's W": 2.42}, "bader_charge_of_the_bound_molecule_e": -0.22, "binding_energy_eV": {"r²SCAN+rVV10": -2.16, "rev-vdW-DF2": -1.87, "optB88-vdW": -1.83, "spread": "0.33 eV (15%)"}, "vibrations": "calculated", "desorption": {"log10_prefactor_per_second_at_250_C": 18.3, "log10_rate_constant_per_second": {"r²SCAN+rVV10": [-6.5, -1.8, 1.4], "rev-vdW-DF2": [-3.0, 1.1, 3.8], "optB88-vdW": [-2.5, 1.5, 4.2], "spread": [4.0, 3.3, 2.8]}}}, "fastest_reaction_by_r²SCAN+rVV10_at_250_C": {"equation": "BuSH → SBu* + H*, by S–H scission", "doubts": ["Some of these results are doubtful; see the notes after them."], "sort": "scission of its S–H bond", "bader_charge_of_the_gas's_atoms_at_its_end_e": -1.09, "vibrations": "calculated", "notes_on_the_results": {"doubts": ["No barrier was found on the path to its product, so its rate is an upper limit."]}}, "other_reactions": [{"equation": "BuSH → C₄H₉* + S* + H*, in which further bonds part too", "doubts": ["Some of these results are doubtful; see the notes after them."], "notes_on_the_results": {"doubts": ["Bonds other than its own changed too, and the energies include that.", "A path with a saddle 0.62 eV lower was passed over, for its poorer product or its other stages.", "Its reaction energy is that of a lower form of the product, to which no way was calculated."]}}]}, "Si₃N₄": {"whole_molecule": {"held_by": "1 hydrogen bond between its H and the face's N and 1 hydrogen bond between its S and the face's H", "shortest_distances_Å": {"its H to the face's N": 2.03, "its S to the face's H": 2.5}, "bader_charge_of_the_bound_molecule_e": -0.04, "binding_energy_eV": {"r²SCAN+rVV10": -0.77, "rev-vdW-DF2": -0.71, "optB88-vdW": -0.87, "HSE06-D3(BJ)": -0.88, "ωB97M-V": -0.77, "spread": "0.17 eV (22%)"}, "vibrations": "calculated", "desorption": {"log10_prefactor_per_second_at_250_C": 17.4, "log10_rate_constant_per_second": {"r²SCAN+rVV10": [9.4, 10.9, 11.9], "rev-vdW-DF2": [10.1, 11.5, 12.4], "optB88-vdW": [8.2, 9.9, 11.1], "HSE06-D3(BJ)": [8.0, 9.8, 11.0], "ωB97M-V": [9.4, 10.9, 11.9], "spread": [2.1, 1.7, 1.4]}}}, "fastest_reaction_by_r²SCAN+rVV10_at_250_C": {"equation": "NH₂* + BuSH → SBu* + NH₃", "sort": "condensation of its S–H with the face's N–H group", "lengths_at_its_top_Å": {"S–H, parting": 2.42, "H–N, forming": 1.02, "Si–S, forming": 2.84}, "reaction_energy_with_the_by_product_in_the_gas_eV": {"r²SCAN+rVV10": -0.19, "rev-vdW-DF2": -0.22, "optB88-vdW": -0.29, "HSE06-D3(BJ)": -0.34, "ωB97M-V": -0.2, "spread": "0.15 eV (79%)"}, "the_same_with_the_product_settled_to_a_lower_form_which_the_rates_do_not_use_eV": {"r²SCAN+rVV10": -0.32, "rev-vdW-DF2": -0.33, "optB88-vdW": -0.42, "HSE06-D3(BJ)": -0.46, "ωB97M-V": -0.36, "spread": "0.14 eV (44%)"}, "desorption_barrier_of_the_by_product_eV": {"r²SCAN+rVV10": 0.54, "rev-vdW-DF2": 0.51, "optB88-vdW": 0.57, "HSE06-D3(BJ)": 0.56, "ωB97M-V": 0.55, "spread": "0.06 eV (11%)"}, "vibrations": "calculated", "log10_prefactor_per_second_at_250_C": 11.6}, "other_reactions": [{"equation": "BuSH → SBu* + H*, by S–H scission, opening one of the face's Si–N bonds", "notes_on_the_results": {"doubts": ["At 250 °C its product mostly falls back."]}}]}}, "inhibitor_layers": {"W(110)": {"form": "a layer of C₄H₉S from BuSH, held by S–W bonds (BuSH → C₄H₉S* + ½ H₂)", "molecules_in_the_cell": 9, "molecules_per_nm2": 6.1, "height_Å": 8.1, "bonds_to_the_face": {"S–W": {"for_each_molecule": 2.9, "mean_Å": 2.48}}, "share_of_the_face_hidden_from_above": 0.99, "widest_opening_from_above_Å": 0.4, "widest_opening_with_one_missing_Å": 3.0, "energy_of_adding_the_first_eV": {"r²SCAN+rVV10": -2.84, "rev-vdW-DF2": -2.58, "optB88-vdW": -2.56, "spread": "0.28 eV (10%)"}, "loss_by_heat": {"equation": "C₄H₉S* → C₄H₉* + S*", "doubts": ["Some of these results are doubtful; see the notes after them."], "vibrations": "calculated and estimated", "notes_on_the_results": {"doubts": ["By r²SCAN+rVV10 at 250 °C its product mostly falls back, so its rate of crossing is an upper limit on its decomposing by this path.", "In C₄H₉S* → C₄H₉* + S* nothing was followed to the gas. Its products were reached by no joined path, and may still lie far above their lowest places. So the molecule may decompose nearly as fast as it crosses that top.", "Its reaction energy is that of a lower form of the product, to which no way was calculated.", "The layer is crowded, in that its weakest molecule gains 0.6 eV less than a lone one in r²SCAN+rVV10. Any one molecule's loss can relieve that, so a fast loss may only thin the layer."]}}, "loss_by_H₂": {"equation": "C₄H₉S* + H₂ → BuSH + H*", "doubts": ["Some of these results are doubtful; see the notes after them."], "note": "In r²SCAN+rVV10 its top is crossed far faster than this, and the rate is set by the escape of what leaves.", "reaction_energy_with_the_by_product_in_the_gas_eV": {"rev-vdW-DF2": 2.11, "optB88-vdW": 2.34}, "vibrations": "calculated", "notes_on_the_results": {"doubts": ["Its path passes through a minimum at -1.21 eV in r²SCAN+rVV10, and its rate includes the wait there, with another state's vibrations standing in for that minimum's.", "Another proposed path, which might be lower, came to nothing in DFT.", "A stretch of its way has no located saddle, and a higher one may lie there.", "This is of H₂'s binding. No bound state of the whole molecule was found.", "The layer is crowded, in that its weakest molecule gains 0.6 eV less than a lone one in r²SCAN+rVV10. Any one molecule's loss can relieve that, so a fast loss may only thin the layer."]}}}, "Si₃N₄": {"height_Å": 4.0, "bonds_to_the_face": {"S–Si": {"for_each_molecule": 1.0, "mean_Å": 2.16}}, "share_of_the_face_hidden_from_above": 0.75, "widest_opening_with_one_missing_Å": 5.9, "face's_protons_left_in_the_cell": {"N–H": 9}, "energy_of_adding_the_first_eV": {"r²SCAN+rVV10": -0.42, "rev-vdW-DF2": -0.42, "optB88-vdW": -0.54, "HSE06-D3(BJ)": -0.61, "ωB97M-V": -0.45, "spread": "0.19 eV (45%)"}, "notes_on_the_results": {"doubts": ["By r²SCAN+rVV10 this form wouldn't be taken up in 100 s at 100 Pa and then stay for a second, between 100 and 300 °C, so the layer may not form."]}}}, "precursor_on_a_full_layer": {"W(110)": {"note": "These take the layer as given, though r²SCAN+rVV10 doesn't show it to stay at 150 or 250 or 350 °C.", "cell": "1.48 nm², with 210 atoms in the slab and its layer, 2×2 k-points and a cutoff of 540 eV", "whole_molecule": {"held_by": "no bond or hydrogen bond, going by distances", "shortest_distances_Å": {"its O to an inhibitor's H": 2.71}, "height_of_its_Mo_above_the_undisturbed_layer's_highest_heavy_atom_Å": 4.2, "bader_charge_of_the_bound_molecule_e": -0.1, "binding_energy_eV": {"r²SCAN+rVV10": -0.31, "rev-vdW-DF2": -0.27, "optB88-vdW": -0.43, "spread": "0.16 eV (52%)"}, "vibrations": "estimated", "desorption": {"log10_rate_constant_per_second": {"r²SCAN+rVV10": ["at once", "at once", "at once"], "rev-vdW-DF2": ["at once", "at once", "at once"], "optB88-vdW": [12.6, "at once", "at once"]}}}}, "Si₃N₄": "It wasn't calculated, since this layer isn't shown to stay at any of these temperatures, by any of the methods."}, "precursor_on_a_layer_with_one_molecule_missing": {"W(110)": {"note": "These take the layer as given, though r²SCAN+rVV10 doesn't show it to stay at 150 or 250 or 350 °C.", "cell": "1.48 nm², with 196 atoms in the slab and its layer, 2×2 k-points and a cutoff of 540 eV", "whole_molecule": {"held_by": "no bond or hydrogen bond, going by distances", "shortest_distances_Å": {"its C to an inhibitor's H": 2.72}, "height_of_its_Mo_above_the_undisturbed_layer's_highest_heavy_atom_Å": 2.2, "bader_charge_of_the_bound_molecule_e": -0.11, "binding_energy_eV": {"r²SCAN+rVV10": -0.55, "rev-vdW-DF2": -0.45, "optB88-vdW": -0.72, "spread": "0.27 eV (49%)"}, "vibrations": "estimated", "desorption": {"log10_prefactor_per_second_at_250_C": 16.4, "log10_rate_constant_per_second": {"r²SCAN+rVV10": [11.2, 12.2, 12.9], "rev-vdW-DF2": [12.4, "at once", "at once"], "optB88-vdW": [9.2, 10.6, 11.5], "spread": [3.2, null, null]}}}, "notes_on_the_results": {"doubts": ["The whole precursor binds more strongly once it has entered between the inhibitors, which is listed as a reaction.", "The search met a form of the layer that lies 0.20 eV below the one that it was given, and its energies count from that."]}}, "Si₃N₄": "It wasn't calculated, since this layer isn't shown to stay at any of these temperatures, by any of the methods."}, "comparison": {"about": "These are calculated steps on ideal slabs, and no forecast of whether or where a film grows, even where the methods agree. A rule that we built on such steps called 22 of 50 published cases of selective deposition rightly (44%), where always saying “no selectivity” gets 25. What follows comes from the same states as the rates above. The precursor's uptake is how often an empty site gains it for at least a second. Where the bound molecule stays that long, every collision is assumed to count, less any that a calculated saddle before that state turns back. Otherwise it's the collisions times the chance of its likeliest reaction that leaves its central atom there. It has a range where a product can fall back or carry that atom off, or where the whole molecule, if it ignored its neighbours, would fill most sites but leaves within a second, as the further step that uses that state up takes a second or no time. Where r²SCAN+rVV10 has a by-product leave within that second, its calculated exit is the further step, and gives no range. By our own criterion the inhibitor stays where a lone molecule takes the layer's form within 100 s at 100 Pa, and then can't return to the gas within a second. A form that loses an H to a metal, or an acidic one to a bare metallic nitride's N or a metal's adsorbed O (whose hop to the metal is assumed), stays instead unless it's over 0.2 eV uphill in free energy, with that H adsorbed or gone as H₂ at 0.1 Pa, and always where we lack the H's energy. The layer is then taken to be complete, unless heat removes one of its molecules, or takes one over the top of a scission on a metal (other than a β hydrogen's), within a second, which may only thin it, and the precursor then has no rate. Nor has it where a form that wouldn't last crosses such a top, or loses one of two fragments other than H, sooner than it returns to the gas. Otherwise, where no form stays the surface is taken to be clean, though a few molecules may still break there, and where only another form does, whose layer wasn't calculated, the precursor has no rate. A layer is full by our own cut-off on what a further molecule gains, and a missing molecule's site is as it was before the inhibitor came. Further bonds, cross-links and reactions of a molecule's leftover ligands are left out, and only a few sorts of loss were searched. A form that has given off a by-product is assumed not to return, though on a hydroxylated oxide it might, by taking a neighbouring OH's proton.", "the_inhibitor's_fate": {"W(110)": {"r²SCAN+rVV10": ["thins or decomposes", "thins or decomposes", "thins or decomposes"], "rev-vdW-DF2": ["thins or decomposes", "thins or decomposes", "thins or decomposes"], "optB88-vdW": ["thins or decomposes", "thins or decomposes", "thins or decomposes"]}, "Si₃N₄": {"r²SCAN+rVV10": ["reacts too slowly to stay", "reacts too slowly to stay", "reacts too slowly to stay"], "rev-vdW-DF2": ["reacts too slowly to stay", "reacts too slowly to stay", "reacts too slowly to stay"], "optB88-vdW": ["reacts too slowly to stay", "reacts too slowly to stay", "reacts too slowly to stay"], "HSE06-D3(BJ)": ["reacts too slowly to stay", "reacts too slowly to stay", "reacts too slowly to stay"], "ωB97M-V": ["reacts too slowly to stay", "reacts too slowly to stay", "reacts too slowly to stay"]}}, "log10_of_the_precursor's_uptake_on_W(110)_over_that_on_Si₃N₄": {"without the inhibitor": {"r²SCAN+rVV10": [11.8, 10.3, 9.3], "rev-vdW-DF2": [13.2, 11.5, 10.3], "optB88-vdW": [10.4, 9.2, 8.4], "spread": [2.8, 2.3, 1.9]}}, "at_250_C": {"without the inhibitor": "By r²SCAN+rVV10, on W(110) the precursor binds by 5.5 eV and stays, and is assumed to be taken up at every collision, which is an upper limit, as any barrier on its way in is left out. On W(110) its bound state already has a bond far longer than in the gas, and so is partly reacted. On Si₃N₄ the precursor is taken up by reacting (Mo(CO)₆ → Mo(CO)₅* + CO), at about 10^-6 s⁻¹. Its calculated uptake is at least tenfold faster on W(110) by all 3 methods."}}, "run_times": {"about": "Measured hours of all the calculations that this pair draws on, most of which other records share. A card is a GPU.", "programs": ["dft", "dft", "PET-MAD-S 1.6.0", "simple-dftd3 1.7"], "r²SCAN+rVV10": {"core_hours": 1579.92}, "rev-vdW-DF2": {"core_hours": 259.19}, "optB88-vdW": {"core_hours": 218.49}, "HSE06-D3(BJ)": {"core_hours": 0.23, "card_hours": 0.11}, "ωB97M-V": {"core_hours": 0.63, "card_hours": 0.2}, "searches, and other runs": {"core_hours": 658.99, "card_hours": 0.22}}}